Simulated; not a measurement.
{"formula": "Sr3CuGa2", "space_group": "Pnma", "property": "electric field gradients and quadrupole couplings", "method": {"name": "r²SCAN", "program": "dft", "known_error": "In our tests on 74 crystals, 83 quadrupole couplings of various elements lay typically 10% from the measured ones, and within 25% four times in five, though small ones can be far off."}, "notes": ["The gradients are for atoms at rest. Vzz is the tensor's principal value of largest size. A coupling is the size of eQVzz/h, for the isotope's tabulated quadrupole moment Q (Stone, IAEA, INDC(NDS)-0833, 2021). A site's number counts its element's sites in the structure's order."], "caution": "Some of these results are doubtful; see the notes after them.", "values": {"sites": {"Sr1": {"Vzz_1e21_V_per_m2": 3.32, "asymmetry": 0.35, "isotope": "87Sr", "quadrupole_coupling_size_MHz": 24.5, "highest_NQR_line_MHz": 4.04}, "Sr2": {"Vzz_1e21_V_per_m2": -4.18, "asymmetry": 0.05, "isotope": "87Sr", "quadrupole_coupling_size_MHz": 30.8, "highest_NQR_line_MHz": 5.13}, "Sr3": {"Vzz_1e21_V_per_m2": 7.42, "asymmetry": 0.34, "isotope": "87Sr", "quadrupole_coupling_size_MHz": 54.7, "highest_NQR_line_MHz": 9.04}, "Cu": {"Vzz_1e21_V_per_m2": 5.44, "asymmetry": 0.7, "Vzz_axis": "at 84° to its shortest bond (to Ga)", "isotope": "63Cu", "quadrupole_coupling_size_MHz": 28.9, "highest_NQR_line_MHz": 15.6}, "Ga1": {"Vzz_1e21_V_per_m2": -3.74, "asymmetry": 0.04, "isotope": "69Ga", "quadrupole_coupling_size_MHz": 15.5, "highest_NQR_line_MHz": 7.74}, "Ga2": {"Vzz_1e21_V_per_m2": -5.46, "asymmetry": 0.96, "isotope": "69Ga", "quadrupole_coupling_size_MHz": 22.6, "highest_NQR_line_MHz": 12.9}}}, "structure": {"cell": {"a": 12.732, "b": 4.543, "c": 12.653}, "sites": [["Sr", "4c", 0.0647, 0.25, 0.1222], ["Sr", "4c", 0.201, 0.25, 0.8039], ["Sr", "4c", 0.3906, 0.25, 0.0592], ["Cu", "4c", 0.1259, 0.25, 0.3683], ["Ga", "4c", 0.2854, 0.25, 0.4897], ["Ga", "4c", 0.4517, 0.25, 0.8118]], "relaxed_in": "r²SCAN", "starting_structure": "a calculated one from the Alexandria database"}, "ground_state": {"method": "r²SCAN", "program": "dft", "energy_above_hull_meV_per_atom": 71, "magnetic_order": "none"}, "notes_on_the_results": {"notes": ["By Löwdin's projections, Cu's d orbitals hold 9.72 electrons, and dxy + dx²−y² − (dxz + dyz)/2 − dz² is −0.04, with z along the axis of Vzz. These counts move charge from anions to cations, so they compare only between sites with like neighbours, and to about 0.03 electron. A positive imbalance makes Vzz more positive, but uneven p orbitals, which aren't counted, often outweigh it.", "At Sr1, Sr2, Sr3, Ga1 and Ga2, a coarser mesh of k-points may change the gradient by up to a quarter, or by 0.04 × 10²¹ V/m² where it is small.", "Where the asymmetry is near 1, Vzz's sign and axis say little."]}, "run_times": {"this_property": ["r²SCAN single point with electric field gradients, 2 runs (24 atoms): 43 s (126 k-points) and 90 s (264 k-points) on 16 vCPUs (Intel Xeon).", "r²SCAN single point (24 atoms, 126 k-points): 60 s on 16 vCPUs (Intel Xeon).", "Together these used 51 vCPU-minutes."]}}